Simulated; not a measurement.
{"formula": "Ba2MgPuS5", "space_group": "Cmc2_1", "property": "band gap", "method": {"name": "HSE06, without phonons or spin–orbit coupling", "program": "dft", "known_error": "We have no test on such magnets, and in our tests on four magnetic dioxides of actinides HSE06 missed the measured gap by 0.3 eV on average."}, "notes": ["The least direct gap is taken within one spin.", "HSE06 with spin–orbit coupling isn't set up here for magnets.", "Spin–orbit coupling, which is left out, splits a partly filled f shell, and may change this gap markedly.", "Coordinates of k are in the reciprocal axes of the conventional cell.", "The remaining notes are on the crystal's structure and ground state.", "A partly filled 5f shell has several states in r²SCAN, and a calculation can end in one that is up to 0.1 eV per atom above the lowest, with another gap and another ranking of the magnetic orders.", "r²SCAN puts the filled 5f levels of plutonium too high and the empty ones too low, so the real gap may be much wider than r²SCAN's.", "r²SCAN+rVV10 can choose the wrong magnetic order, or give one to a crystal that really has none."], "caution": "The crystal's structure or ground state is in some doubt; see the notes after the results.", "values": {"band_gap_eV": 1.61, "gap_type": "indirect", "valence_top_at": "Γ", "conduction_bottom_at": "zone-boundary point k = (0.5, 0.5, 0)", "least_direct_gap_eV": 1.67, "least_direct_gap_at": "zone-boundary point k = (0.5, 0.5, 0)", "band_gap_with_spin_orbit_eV": null}, "structure": {"cell": {"a": 4.192, "b": 17.63, "c": 12.811}, "sites": [["Ba", "4a", 0, 0.1067, 0], ["Ba", "4a", 0, 0.1281, 0.3756], ["Mg", "4a", 0, 0.4516, 0.2383], ["Pu", "4a", 0, 0.2087, 0.6694], ["S", "4a", 0, 0.0564, 0.6405], ["S", "4a", 0, 0.2852, 0.0336], ["S", "4a", 0, 0.3105, 0.3062], ["S", "4a", 0, 0.3569, 0.6843], ["S", "4a", 0, 0.4964, 0.9087]], "relaxed_in": "r²SCAN+rVV10", "starting_structure": "a calculated one from the Alexandria database"}, "ground_state": {"method": "r²SCAN+rVV10", "program": "dft", "energy_above_hull_meV_per_atom": 18, "band_gap_eV": 0.65, "band_gap_with_spin_orbit_eV": 0.48, "magnetic_order": "ferromagnetic", "kind_of_order_is_decided_in_this_method": false}, "notes_on_the_results": {"notes": ["Both edges belong to the majority spin.", "The remaining notes are on the crystal's structure and ground state.", "The ground state's moments on plutonium are the spins alone, without the orbital moments that spin–orbit coupling brings. The real moments on plutonium, and their order, may be quite different, or they may vanish.", "The magnetic order is undecided, since the lowest states are too close to rank with confidence.", "The gap depends on the order: in r²SCAN+rVV10 and on the same k-points, another state, with opposed spins and no net moment, has a gap that is 0.07 eV wider."]}, "run_times": {"this_property": ["HSE06 single point with band energies, 2 runs (18 atoms, 20 k-points, bands at 5 k-points, spin-polarised): 15 to 17 min each on 16 vCPUs (Intel Xeon).", "PBEsol+U single point, 2 runs (18 atoms, 10 k-points, spin-polarised): 41 s to 1.8 min each on 4 vCPUs (Intel Xeon).", "PBEsol+U search for the lowest filling of the orbitals (18 atoms, 10 k-points, spin-polarised, light settings): 3.5 min on 4 vCPUs (Intel Xeon).", "Together these used 8.9 vCPU-hours."]}}